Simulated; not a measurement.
{"formula": "CuGaTe2", "space_group": "I-42d", "property": "shifts of the vibrations at Γ with pressure", "method": {"name": "harmonic modes at Γ, from force constants by displacements in r²SCAN+rVV10, in cells with 2% less and more volume, with the shape and atoms relaxed", "program": "The DFT code, with our own scripts for the modes and their slopes", "known_error": "In our tests on 14 insulators without moments, half of 62 measured slopes, all under 10 cm⁻¹ per GPa, were met within 0.4, and nine in ten within 1.1."}, "notes": ["A Grüneisen parameter is −d ln ν/d ln V, and a slope is that times the frequency over the bulk modulus, both at zero pressure and 0 K.", "In our tests, two codes' Grüneisen parameters differed by up to 0.15 for lines above 170 cm⁻¹, and mostly by up to 0.4 for those from 90 to 150, and none under 90 was compared. For a line near 90 cm⁻¹ that pressure softens fast, they were −5.9 and −4.4.", "Polar modes are taken at their transverse frequencies.", "The values leave out spin–orbit coupling.", "The remaining notes are on the crystal's structure and ground state.", "r²SCAN+rVV10 puts Cu's and Ag's filled d levels too high, so such a compound's gap is typically 0.6 to 1.1 eV too narrow, and can close.", "With spin–orbit coupling a gap in r²SCAN+rVV10 is usually too narrow, so it needn't be nearer the real one than the gap without."], "caution": "The crystal's structure or ground state is in some doubt; see the notes after the results.", "values": {"highest_mode_slope_cm-1_per_GPa": 5.3, "highest_mode_gruneisen_parameter": 1.46, "least_gruneisen_parameter_of_modes_from_50_cm-1": -1.3, "modes": [{"frequency_cm-1": 58, "symmetry": "E", "allowed_in": "Raman and infrared", "gruneisen_parameter": -1.3, "slope_cm-1_per_GPa": -1.3, "kinetic_energy_and_motion": "Te 56%, Cu 30%"}, {"frequency_cm-1": 76, "symmetry": "B2", "allowed_in": "Raman and infrared", "gruneisen_parameter": 0.0, "slope_cm-1_per_GPa": 0.0, "kinetic_energy_and_motion": "Te 48%, Cu 28%, Ga 25%"}, {"frequency_cm-1": 78, "symmetry": "E", "allowed_in": "Raman and infrared", "gruneisen_parameter": -0.3, "slope_cm-1_per_GPa": -0.4, "kinetic_energy_and_motion": "Te 59%, Ga 26%, Cu 15%"}, {"frequency_cm-1": 82, "symmetry": "B1", "allowed_in": "Raman", "gruneisen_parameter": 0.0, "slope_cm-1_per_GPa": 0.0, "kinetic_energy_and_motion": "Te 51%, Cu 30%, Ga 20%"}, {"frequency_cm-1": 136, "symmetry": "A1", "allowed_in": "Raman", "gruneisen_parameter": 1.6, "slope_cm-1_per_GPa": 3.7, "kinetic_energy_and_motion": "Te 100%"}, {"frequency_cm-1": 137, "symmetry": "A2", "allowed_in": "neither Raman nor infrared", "gruneisen_parameter": 1.6, "slope_cm-1_per_GPa": 3.8, "kinetic_energy_and_motion": "Te 100%"}, {"frequency_cm-1": 151, "symmetry": "E", "allowed_in": "Raman and infrared", "gruneisen_parameter": 2.2, "slope_cm-1_per_GPa": 5.9, "kinetic_energy_and_motion": "Cu 81%; stretches Cu–Te"}, {"frequency_cm-1": 151, "symmetry": "A2", "allowed_in": "neither Raman nor infrared", "gruneisen_parameter": 1.5, "slope_cm-1_per_GPa": 4.0, "kinetic_energy_and_motion": "Te 100%"}, {"frequency_cm-1": 165, "symmetry": "B1", "allowed_in": "Raman", "gruneisen_parameter": 2.1, "slope_cm-1_per_GPa": 6.0, "kinetic_energy_and_motion": "Cu 70%, Te 20%; stretches Cu–Te"}, {"frequency_cm-1": 176, "symmetry": "E", "allowed_in": "Raman and infrared", "gruneisen_parameter": 2.51, "slope_cm-1_per_GPa": 7.6, "kinetic_energy_and_motion": "Cu 56%, Te 44%; stretches Cu–Te"}, {"frequency_cm-1": 179, "symmetry": "B2", "allowed_in": "Raman and infrared", "gruneisen_parameter": 2.35, "slope_cm-1_per_GPa": 7.2, "kinetic_energy_and_motion": "Cu 56%, Te 42%; stretches Cu–Te"}, {"frequency_cm-1": 200, "symmetry": "E", "allowed_in": "Raman and infrared", "gruneisen_parameter": 1.76, "slope_cm-1_per_GPa": 6.1, "kinetic_energy_and_motion": "Ga 62%, Te 38%; stretches Ga–Te"}, {"frequency_cm-1": 201, "symmetry": "B2", "allowed_in": "Raman and infrared", "gruneisen_parameter": 1.62, "slope_cm-1_per_GPa": 5.6, "kinetic_energy_and_motion": "Ga 56%, Te 44%; stretches Ga–Te"}, {"frequency_cm-1": 208, "symmetry": "E", "allowed_in": "Raman and infrared", "gruneisen_parameter": 1.39, "slope_cm-1_per_GPa": 5.0, "kinetic_energy_and_motion": "Ga 71%, Te 28%; stretches Ga–Te"}, {"frequency_cm-1": 210, "symmetry": "B1", "allowed_in": "Raman", "gruneisen_parameter": 1.46, "slope_cm-1_per_GPa": 5.3, "kinetic_energy_and_motion": "Ga 71%, Te 29%; stretches Ga–Te"}], "bulk_modulus_GPa": 58, "percent_change_of_axes_for_1_percent_of_volume": {"a": 0.34, "c": 0.33}}, "measured": ["Measured: bulk modulus 51.5 GPa (from speeds of sound)."], "structure": {"cell": {"a": 5.998, "c": 11.964}, "sites": [["Cu", "4a", 0, 0, 0], ["Ga", "4b", 0, 0, 0.5], ["Te", "8d", 0.2383, 0.25, 0.125]], "relaxed_in": "r²SCAN+rVV10", "starting_structure": "a calculated one from the Materials Project"}, "ground_state": {"method": "r²SCAN+rVV10", "program": "dft", "energy_above_hull_meV_per_atom": 0, "magnetic_order": "none"}, "notes_on_the_results": {"notes": ["A separate calculation of its harmonic spectrum, by frozen waves, found no imaginary mode at its own wavevectors.", "The remaining notes are on the crystal's structure and ground state.", "Learned potentials relaxed some other structures of this formula and put them higher, and DFT didn't calculate them, so one may still be lower."]}, "run_times": {"this_property": ["r²SCAN+rVV10 relaxation in a fixed cell, 5 runs (8 atoms, 200 k-points): from 6 s (1 step) to 19 s (3 steps) on 16 vCPUs, summing to 62 s.", "r²SCAN+rVV10 finite-difference Γ-point phonons with their ground state, 4 runs (8 atoms): from 69 s (200 k-points) to 3.7 min (800 k-points) on 16 vCPUs (AMD EPYC), summing to 12 min.", "Together these used 3.4 vCPU-hours."]}}